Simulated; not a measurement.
{"formula": "Y5Fe2Au", "space_group": "I4/mcm", "property": "Mössbauer parameters", "of": {"nucleus": "197Au"}, "method": {"name": "r²SCAN", "program": "dft", "known_error": "Those of linear gold(I) were 11 to 38% too small, and those of square-planar gold(III) up to 1.9 mm/s off, most of all where the measured one is near zero. These runs use the DFT code's usual PAW data, as the ground state did."}, "notes": ["The hyperfine field rests on the calculated magnetic order, leaves out its orbital and dipolar parts, which can be as large, and isn't given as a value. It has hardly been tested at this nucleus, and may be several times off.", "Spin–orbit coupling is left out, which can move the gradients at and beside Au. In our tests it moved some heavy elements' by next to nothing, and Bi's in Bi₂Se₃ by over half.", "The gradients are those of the magnetic state, whose order, uneven filling of the orbitals or slight distortion can give a site a gradient or an asymmetry that the structure's symmetry forbids.", "The line was fitted to shifts from −1.47 to +2.45 mm/s, so one outside that range may be further off.", "The remaining notes are on the crystal's structure and ground state.", "r²SCAN puts the magnetic metals Cr, Fe and Co too low in energy beside many of their compounds, so one that has been made can seem unstable, most of all where that element is among its competing phases.", "r²SCAN can give a metal moments that are too large, or that the real one lacks, and can choose the wrong order."], "values": {"sites": {"Au": {"isomer_shift_mm_per_s": null, "quadrupole_splitting_mm_per_s": -0.01, "Vzz_1e21_V_per_m2": -0.11, "asymmetry": 0, "Vzz_axis": "along c", "contact_hyperfine_field_T": null}}}, "structure": {"cell": {"a": 7.357, "c": 14.636}, "sites": [["Y", "4c", 0, 0, 0], ["Y", "16l", 0.1765, 0.6765, 0.1434], ["Fe", "8h", 0.3917, 0.8917, 0], ["Au", "4a", 0, 0, 0.25]], "relaxed_in": "r²SCAN", "starting_structure": "a guess, made by putting other elements into a known structure and scaling its cell"}, "ground_state": {"method": "r²SCAN", "program": "dft", "energy_above_hull_meV_per_atom": 85, "magnetic_order": "ferromagnetic"}, "notes_on_the_results": {"notes": ["The parameters are for atoms at rest. Velocities are for the γ ray of 77.3 keV. The splitting has the sign of eQVzz, for the ground level's tabulated quadrupole moment Q of +547 mb (Stone, IAEA, INDC(NDS)-0833, 2021).", "At Au the isomer shift comes out as +6.04 mm/s.", "At Au the calculation gives a contact hyperfine field of −37.3 T, counted as positive along the crystal's net spin moment.", "By Löwdin's projections in the DFT code, Au's d orbitals hold 9.55 electrons, and dxy + dx²−y² − (dxz + dyz)/2 − dz² is 0.00, with z along the axis of Vzz. These counts move charge from anions to cations, so they compare only between sites with like neighbours, and to about 0.03 electron. A positive imbalance makes Vzz more positive, but uneven p orbitals, which aren't counted, often outweigh it.", "The isomer shift is against a source in Pt, from the density at the nucleus by a straight line that is fitted to the measured shifts of 12 sites. It misses those by nearly a fifth of their range, so the shift isn't given as a value."]}, "run_times": {"this_property": ["r²SCAN single point with electric field gradients (16 atoms, 432 k-points, spin-polarised): 87 s on 16 vCPUs (Intel Xeon).", "r²SCAN single point with electric field gradients on a coarser k-mesh as a check (16 atoms, 245 k-points, spin-polarised): 3.9 min on 4 vCPUs (Intel Xeon).", "r²SCAN single point (16 atoms, 256 k-points, spin-polarised): 42 s on 16 vCPUs (AMD EPYC).", "Together these used 50 vCPU-minutes."]}}